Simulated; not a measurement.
{"formula": "Ta6Mo3Ir", "space_group": "P2_1/m", "property": "Bader charges", "method": {"name": "r²SCAN, with Bader's analysis of the density", "program": "our DFT code", "known_error": "In our tests on over 100 crystals, our DFT code's and VASP's mean charges of an element differed by 0.01 e in the median, and by about 0.3 e at most, in perchlorates, where our DFT code's match a calculation with all the electrons."}, "notes": ["Sites are numbered by element in the order of the structure's list, and are given only where an element's atoms differ by 0.05 e or more.", "A Bader charge is not an oxidation state: in a salt it's usually smaller, and in an alloy it also counts how the atoms share the space.", "Our own script averages the atoms' charges, and gives any maximum of the density on a bond between two like atoms of a non-metal or metalloid to those atoms.", "Electrons between the atoms, as in an electride, count as an atom's unless the density has a maximum there.", "The values leave out spin–orbit coupling."], "structure": {"cell": {"a": 7.891, "b": 4.569, "c": 9.655, "beta": 105.87}, "sites": [["Ta", "2e", 0.0455, 0.25, 0.3985], ["Ta", "2e", 0.2489, 0.25, 0.9959], ["Ta", "2e", 0.3503, 0.25, 0.2959], ["Ta", "2e", 0.4452, 0.25, 0.5995], ["Ta", "2e", 0.6544, 0.25, 0.1992], ["Ta", "2e", 0.8574, 0.25, 0.8041], ["Mo", "2e", 0.1532, 0.25, 0.7018], ["Mo", "2e", 0.7472, 0.25, 0.5018], ["Mo", "2e", 0.9486, 0.25, 0.0999], ["Ir", "2e", 0.5507, 0.25, 0.9009]], "relaxed_in": "r²SCAN", "starting_structure": "a calculated one from the Alexandria database"}, "values": {"mean_charges_e": {"Ta": 0.57, "Mo": -0.55, "Ir": -1.78}, "charges_of_unlike_sites_e": {"Ta1": 0.56, "Ta2": 0.84, "Ta3": 0.1, "Ta4": 0.53, "Ta5": 0.83, "Ta6": 0.59}, "mean_basin_volumes_Å3": {"Ta": 15.5, "Mo": 17.6, "Ir": 21.6}}, "ground_state": {"method": "r²SCAN", "program": "our DFT code", "energy_above_hull_meV_per_atom": 47, "magnetic_order": "none"}, "run_times": {"this_property": ["Our DFT code, r²SCAN single point with Bader charges (20 atoms, 270 k-points): 50 s on 16 vCPUs (Intel Xeon)."]}}